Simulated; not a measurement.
{"formula": "Ba2Ca2Zn", "space_group": "I4/mmm", "property": "orbital make-up of the electronic states", "method": {"name": "r²SCAN, with Löwdin's projections of the states", "program": "our DFT code", "known_error": "In our tests on 61 crystals, our DFT code and VASP agreed within 0.05 eV on a centre and 1 point on a share nine times in ten, but another choice of orbitals often changes a share by 10 to 60% of itself, and typically moves a centre by 0.1 eV, or by 0.3 for an early metal's d and 0.7 for a metal's p."}, "notes": ["Our DFT code projects the states on free atoms' orbitals, made orthogonal by Löwdin's method, and our own script averages over energy, so counts and shares are approximate."], "caution": "The crystal's structure or ground state is in some doubt; see the notes after the results.", "structure": {"cell": {"a": 4.102, "c": 26.037}, "sites": [["Ba", "4e", 0, 0, 0.4263], ["Ca", "4e", 0, 0, 0.1991], ["Zn", "2a", 0, 0, 0]], "relaxed_in": "r²SCAN", "starting_structure": "a calculated one from the Alexandria database"}, "values": {"filled_shells": null, "shares_at_the_fermi_level_percent": null}, "ground_state": {"method": "r²SCAN", "program": "our DFT code", "energy_above_hull_meV_per_atom": 28, "magnetic_order": "ferromagnetic", "kind_of_order_is_decided_in_this_method": false}, "notes_on_the_results": {"notes": ["A run for this analysis departs from the ground state's: a moment differs by 0.37 μB. So one of the two isn't converged, or they are in different states. For that reason its figures, which follow, don't count as the crystal's values. Filled states per atom, of the shells that this analysis covers, with their centre, and in brackets their mean energies around the 10% and the 90% mark: Ba 5p, 6.0 electrons at −14.31 eV (−14.58 to −14.05); Zn 3d, 10.0 electrons at −7.20 eV (−7.23 to −7.16). Energies are from the Fermi level, and states are counted down to −17 eV. A shell may have gaps between its marks, and a little weight in a distant band can pull either one far out.", "A run for this analysis departs from the ground state's: a moment differs by 0.37 μB. So one of the two isn't converged, or they are in different states. For that reason its figures, which follow, don't count as the crystal's values. States at the Fermi level, per eV and per atom of each element: Ba 5d 0.860, Ca 3d 0.582 and Zn 3d 0.006. So the states there are 42% Ba 5d, 28% Ca 3d and 30% in other orbitals. The d shells of Ba and Ca are wide enough to take in part of their neighbours' states, so their shares can be too high. All the states, of both spins, per eV and atom: 0.827 at the Fermi level. Below it they average 1.089 over 0.3 eV and 0.802 over 1.5 eV, and above it 0.949 and 1.352. Within 1.5 eV of the Fermi level, and averaged over about 0.1 eV, that density is highest (1.68) at +1.45 eV. It is lowest (0.42) at the lower end of that range.", "The remaining notes are on the crystal's structure and ground state.", "The magnetic order is undecided, since no order with opposed spins was tried. DFT often gives a metal weak moments that the real one lacks, so this one's may not be real."]}, "run_times": {"this_property": ["Our DFT code, r²SCAN single point with density of states, 8 runs (5 atoms, 16×16×16 k-mesh for the density of states, spin-polarised): from 56 s (9×9×9 k-mesh) to 1.7 min (13×13×13 k-mesh) on 16 vCPUs (AMD EPYC), summing to 10 min.", "Of these, the runs added for the analysis of the shells (methods run: r²SCAN) used 91 vCPU-minutes.", "Of these, the runs added for the analysis of the Fermi level (methods run: r²SCAN) used 75 vCPU-minutes.", "A calculation may also rest on runs that weren't added for it."]}}